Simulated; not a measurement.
{"formula": "SrCa2WN4", "space_group": "Pbca", "property": "dielectric response", "method": {"name": "r²SCAN perturbation theory, at 0 K", "program": "dft", "known_error": "In our tests against measurements, in r²SCAN, electronic permittivities under 5, in transition metals' compounds, were typically 10% off (4 crystals), and static ones under 20 were 4% off (85, mostly measured at room temperature)."}, "notes": ["The indices and the reflectance, at normal incidence, hold well below the gap and above the vibrations, and the polarisability is by Clausius and Mossotti's relation. A single permittivity is a mean over directions, and the single index and the reflectance follow from the mean electronic permittivity. The principal indices are listed lowest first, and the birefringence is their spread.", "Tensors have x along a and y in the plane of a and b, and a Born tensor is that of the atom at its site's listed position, with a row for each direction of the field. An element's sites are numbered in the structure's order.", "The listed frequencies are harmonic, at Γ and transverse, with each degenerate set given once. Stability away from Γ wasn't calculated.", "The values leave out spin–orbit coupling.", "The remaining notes are on the crystal's structure and ground state.", "The gap in r²SCAN is typically 20 to 30% too narrow, by our tests."], "caution": "Some of these results are doubtful; see the notes after them.", "values": {"static_permittivity": 13.3, "electronic_permittivity": 4.89, "ionic_permittivity": 8.39, "refractive_index": 2.21, "principal_refractive_indices": [2.196, 2.203, 2.234], "birefringence": 0.038, "reflectance_below_the_gap": 0.142, "electronic_polarisability_Å3_per_formula_unit": 18.0, "static_permittivity_tensor": [[14.0, 0, 0], [0, 13.0, 0], [0, 0, 12.8]], "electronic_permittivity_tensor": [[4.82, 0, 0], [0, 4.86, 0], [0, 0, 4.99]], "born_charges_e": [{"site": "Sr", "mean": 2.46, "tensor": [[1.92, 0.15, 0.27], [0.29, 2.73, 0.11], [0.45, 0.13, 2.73]]}, {"site": "Ca1", "mean": 2.41, "tensor": [[2.76, -0.2, -0.04], [-0.13, 2.08, -0.14], [-0.1, -0.22, 2.39]]}, {"site": "Ca2", "mean": 2.27, "tensor": [[2.42, 0.24, -0.04], [0.26, 2.14, 0.15], [-0.18, 0.26, 2.25]]}, {"site": "W", "mean": 2.68, "tensor": [[2.66, -0.02, -0.34], [0.04, 2.66, -0.13], [-0.15, 0.04, 2.71]]}, {"site": "N1", "mean": -2.36, "tensor": [[-2.77, -0.89, -0.31], [-1.14, -2.31, -0.26], [-0.63, -0.25, -1.99]]}, {"site": "N2", "mean": -2.51, "tensor": [[-2.12, 0.55, 0.63], [0.72, -3.08, -1.18], [0.51, -1.15, -2.35]]}, {"site": "N3", "mean": -2.45, "tensor": [[-2.67, -0.82, 0.7], [-0.84, -2.23, 0.96], [0.79, 0.85, -2.46]]}, {"site": "N4", "mean": -2.49, "tensor": [[-2.2, 0.11, -1.07], [0.23, -1.99, 0.77], [-0.83, 0.74, -3.29]]}], "infrared_active_frequencies_cm-1": [55, 70, 75, 85, 92, 103, 105, 112, 115, 121, 121, 129, 145, 145, 150, 161, 162, 165, 172, 174, 186, 187, 191, 199, 203, 205, 220, 224, 225, 227, 230, 238, 240, 241, 253, 257, 260, 266, 274, 278, 297, 309, 347, 357, 361, 367, 370, 371, 380, 391, 392, 397, 399, 413, 439, 441, 444, 741, 756, 756, 760, 767, 771, 782, 819, 824, 920, 924, 927], "permittivity_that_each_adds": [0.43, 0.03, 0.0, 0.55, 0.08, 0.5, 0.08, 0.0, 0.06, 0.28, 0.02, 0.01, 0.78, 0.0, 0.24, 0.01, 0.14, 0.27, 0.63, 0.34, 0.06, 0.03, 0.02, 0.17, 0.07, 0.0, 0.0, 0.31, 0.47, 0.01, 0.23, 0.05, 0.17, 0.01, 0.0, 0.09, 0.06, 0.02, 0.01, 0.04, 0.08, 0.0, 0.0, 0.02, 0.23, 0.28, 0.0, 0.21, 0.06, 0.04, 0.03, 0.03, 0.03, 0.06, 0.04, 0.0, 0.01, 0.12, 0.11, 0.13, 0.25, 0.0, 0.18, 0.22, 0.01, 0.0, 0.0, 0.0, 0.0], "other_optical_frequencies_cm-1": [51, 69, 71, 73, 75, 76, 79, 84, 85, 86, 90, 90, 98, 103, 104, 106, 106, 113, 120, 122, 124, 125, 128, 133, 137, 139, 144, 147, 147, 151, 156, 159, 159, 163, 166, 170, 171, 182, 184, 187, 189, 191, 193, 199, 200, 205, 208, 212, 214, 216, 224, 227, 234, 234, 235, 238, 238, 241, 243, 246, 248, 250, 252, 254, 260, 270, 275, 276, 279, 279, 280, 290, 297, 300, 301, 343, 352, 358, 360, 370, 373, 378, 379, 379, 381, 385, 388, 392, 394, 399, 404, 406, 411, 418, 432, 433, 436, 436, 437, 446, 738, 739, 750, 750, 750, 755, 776, 776, 781, 784, 789, 797, 823, 832, 835, 921, 922, 922, 923, 927], "highest_polar_longitudinal_frequency_cm-1": 927}, "structure": {"cell": {"a": 9.284, "b": 11.32, "c": 10.15}, "sites": [["Sr", "8c", 0.1881, 0.118, 0.2221], ["Ca", "8c", 0.0284, 0.1018, 0.6216], ["Ca", "8c", 0.1322, 0.6395, 0.533], ["W", "8c", 0.1913, 0.1118, 0.8983], ["N", "8c", 0.0535, 0.0042, 0.8385], ["N", "8c", 0.1056, 0.2309, -0.0014], ["N", "8c", 0.1829, 0.5268, 0.0063], ["N", "8c", 0.2068, 0.6738, 0.7566]], "relaxed_in": "r²SCAN", "starting_structure": "a measured one from the Crystallography Open Database"}, "ground_state": {"method": "r²SCAN", "program": "dft", "energy_above_hull_meV_per_atom": 0, "magnetic_order": "none"}, "notes_on_the_results": {"notes": ["The k-mesh may be coarse for the vibrations. It wasn't refined further, since a small error in their forces would change the static permittivity by under 4%.", "Of the 8.39 that the ions add to the mean permittivity, 0.78 comes from the vibration at 145 cm⁻¹ (kinetic energy 68% Sr, 12% Ca and 12% W). The lowest vibration that adds 0.1 or more is at 55 cm⁻¹ (41% W, 31% Sr, 17% Ca and 11% N), and adds 0.43. The polar vibrations' mean frequency, weighted by what each adds and taken over inverse squares, is 136 cm⁻¹.", "The lowest optical vibration's kinetic energy is 44% W, 24% Sr, 17% Ca and 15% N, and the highest one's 99% N.", "The structure's symmetry forbids piezoelectricity."]}, "run_times": {"this_property": ["r²SCAN DFPT Γ-point phonons, permittivity and Born charges with their ground state (64 atoms, 12 k-points, further k-points of its own for the field's response): 7.9 min on 16 vCPUs (Intel Xeon Platinum 8488C)."]}}